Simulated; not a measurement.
{"formula": "Mn4Pd5Pt4", "space_group": "I4/m", "property": "relaxed structure and formation energy", "method": {"name": "r²SCAN", "program": "our DFT code", "known_error": "On magnetic metals in our tests, it missed measured formation enthalpies by 0.08 eV per atom and volumes by 2% on average. Its competing phases and elements may have used any of our builds. Put on one zero, their energies agreed within 0.13 meV per atom in nine of ten, but about one magnetic run in fifty ended in another state."}, "notes": ["A learned potential took the relaxation's first steps, and DFT finished it. No distortion of lower symmetry was looked for, except any that an order of spins or orbitals brings, so the crystal may be unstable against one.", "The values with spin–orbit coupling rest on a further run, with no atom moved and the spins started along c. All the others leave it out. In our tests on six compounds, our DFT code and VASP differed by 0.01 eV per atom on average in the coupling's effect on the formation energy.", "The hull is built from a list of measured and predicted phases of these elements, in the same method. Most of those were relaxed by a learned potential and then loosely by DFT, which in a few left the potential's cell as it was.", "In our tests the cohesive energies of 22 transition metals missed by 0.4 eV per atom on average, and a compound carries its elements' errors in proportion.", "The states at the Fermi level are averaged over about 0.1 eV.", "A label such as Pd1 counts that element's sites, in the structure's order.", "The formation energy is relative to antiferromagnetic δ-Mn (lower in r²SCAN than its usual form), fcc Pd (ferromagnetic in r²SCAN, unlike the real metal; the moments lower that metal by about 10 meV per Pd atom) and fcc Pt.", "Our list of phases has no other structure of this formula, so none was compared.", "r²SCAN can give a metal moments that are too large, or that the real one lacks, and can choose the wrong order."], "structure": {"cell": {"a": 9.899, "c": 3.944}, "sites": [["Mn", "8h", 0.1464, 0.2302, 0], ["Pd", "2a", 0, 0, 0], ["Pd", "8h", 0.3085, 0.4534, 0], ["Pt", "8h", 0.0836, 0.6178, 0]], "relaxed_in": "r²SCAN", "before_relaxation": {"source": "a calculated one from the Alexandria database", "space_group": "I4/m", "cell": {"a": 9.944, "c": 3.981}, "sites": [["Mn", "8h", 0.1424, 0.2298, 0], ["Pd", "2a", 0, 0, 0], ["Pd", "8h", 0.3092, 0.449, 0], ["Pt", "8h", 0.0861, 0.6169, 0]]}}, "values": {"formation_energy_eV_per_atom": -0.467, "energy_above_hull_meV_per_atom": 29, "cohesive_energy_eV_per_atom": 4.79, "band_gap_eV": 0.0, "states_at_fermi_level_per_eV_per_atom": 0.59, "unenhanced_sommerfeld_coefficient_mJ_per_K2_per_mol_of_atoms": 1.4, "density_g_per_cm3": 13.16, "volume_Å3_per_atom": 14.87, "magnetic_order": "antiferromagnetic", "kind_of_order_is_decided_in_this_method": true, "net_moment_μB_per_formula_unit": 0.0, "formation_energy_with_spin_orbit_eV_per_atom": -0.454, "band_gap_with_spin_orbit_eV": 0.0, "states_at_fermi_level_with_spin_orbit_per_eV_per_atom": 0.62, "dimensions_of_bonding": 3, "is_polar": false, "nearest_neighbours_Å": {"Mn–Pd": 2.7, "Mn–Pt": 2.71}, "neighbours": {"Mn": "6 Pd at 2.70 to 2.77 Å, 4 Pt (2 at 2.71, 1 at 2.73 and 1 at 2.75 Å) and 2 Mn at 2.87 Å [cuboctahedron]", "Pd1": "4 Mn at 2.70 Å and 8 Pd at 2.77 Å [cuboctahedron]", "Pd2": "5 Mn (2 at 2.72, 1 at 2.73 and 2 at 2.77 Å), 3 Pt (2 at 2.75 and 1 at 2.76 Å) and 4 Pd (2 at 2.76 and 2 at 2.77 Å) [cuboctahedron]", "Pt": "4 Mn (2 at 2.71, 1 at 2.73 and 1 at 2.75 Å), 3 Pd (2 at 2.75 and 1 at 2.76 Å) and 5 Pt (4 at 2.82 and 1 at 2.86 Å) [cuboctahedron]"}, "lowest_mixture_of_other_formulas": [{"formula": "MnPdPt", "space_group": "P4/mmm", "share_of_atoms": 0.692, "formation_energy_eV_per_atom": -0.532, "structure_is_from": "our own calculations"}, {"formula": "MnPd3", "space_group": "I4/mmm", "share_of_atoms": 0.154, "formation_energy_eV_per_atom": -0.364, "structure_is_from": "the Materials Project"}, {"formula": "MnPdPt2", "space_group": "P4/mmm", "share_of_atoms": 0.154, "formation_energy_eV_per_atom": -0.466, "structure_is_from": "Alexandria"}], "energy_above_that_mixture_meV_per_atom": 29}, "run_times": {"relaxation_and_ground_state": ["The learned potential PET-OMat, first guess at the structure, which DFT may not use (13 atoms): 11 s on 4 vCPUs (AMD EPYC).", "Our DFT code, r²SCAN single point, 3 runs (13 atoms, spin-polarised): from 14 s (48 k-points) to 33 s (192 k-points, light settings) on 4 vCPUs (Intel Xeon), summing to 74 s.", "Our DFT code, r²SCAN single point, 10 runs (spin-polarised): from 13 s (26 atoms, 80 k-points, light settings) to 58 s (26 atoms, 96 k-points, light settings) on 16 vCPUs, summing to 4.8 min.", "Our DFT code, r²SCAN relaxation, 2 runs (spin-polarised, 5 steps): 13 s (13 atoms, 192 k-points) and 29 s (26 atoms, 108 k-points) on 16 vCPUs (AMD EPYC).", "Our DFT code, r²SCAN single point with band energies (26 atoms, 224 k-points, bands at 104 k-points, spin-polarised): 86 s on 16 vCPUs (Intel Xeon).", "Our DFT code, r²SCAN single point with density of states (26 atoms, 72 k-points, 576-point k-mesh for the density of states, spin-polarised): 68 s on 16 vCPUs (Intel Xeon).", "Our DFT code, r²SCAN+SOC single point with density of states (26 atoms, 72 k-points, 576-point k-mesh for the density of states): 3.0 min on 16 vCPUs (AMD EPYC).", "Together these used 3.1 vCPU-hours."]}}